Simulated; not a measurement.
{"formula": "ScNb3(PO4)6", "space_group": "R3", "property": "spin–orbit splittings at the band edges", "method": {"name": "r²SCAN with spin–orbit coupling", "program": "dft", "known_error": "In our tests on 11 semiconductors with no atom heavier than tellurium, r²SCAN's split-off energies were typically 5% under the measured ones (in Carrier and Wei, arXiv:cond-mat/0403409), while its gaps are usually too narrow, and its spin splittings have had only one test against measurement (Sakano et al., arXiv:1205.3005)."}, "notes": ["The bands, and so the gap, were made self-consistent with spin–orbit coupling, with no atom moved.", "Coordinates of k are in the reciprocal axes of the conventional cell.", "The remaining notes are on the crystal's structure and ground state.", "In a wide-gap oxide of Ti, V, Nb, Ta, Mo or W, the gap in r²SCAN is typically 0 to 15% below the measured edge of absorption, by our tests."], "structure": {"cell": {"a": 8.711, "c": 22.329}, "sites": [["Sc", "3a", 0, 0, 0.001], ["Nb", "3a", 0, 0, 0.2197], ["Nb", "3a", 0, 0, 0.5017], ["Nb", "3a", 0, 0, 0.7189], ["P", "9b", 0.0516, 0.3858, 0.7764], ["P", "9b", 0.0561, 0.6724, 0.2777], ["O", "9b", 0.0254, 0.8317, 0.2695], ["O", "9b", 0.0503, 0.2128, 0.0566], ["O", "9b", 0.0478, 0.2071, 0.7667], ["O", "9b", 0.1462, 0.4761, 0.1217], ["O", "9b", 0.1539, 0.668, 0.2211], ["O", "9b", 0.161, 0.4708, 0.8335], ["O", "9b", 0.1642, 0.7167, 0.6179], ["O", "9b", 0.1806, 0.7161, 0.3321]], "relaxed_in": "r²SCAN", "starting_structure": "a guess, made by putting other elements into another crystal's structure, and relaxing or resizing it with learned potentials"}, "values": {"r²SCAN_gap_without_the_coupling_eV": 3.49, "r²SCAN_gap_with_the_coupling_eV": 3.47, "valence_top_at": "Γ", "conduction_bottom_at": "near k = (0.29, −0.21, 0.44)", "valence_spin_splitting_meV": 0, "valence_spin_splitting_coefficient_α_eV_Å": 0.06, "conduction_spin_splitting_meV": 27}, "ground_state": {"method": "r²SCAN", "program": "dft", "energy_above_hull_meV_per_atom": 0, "magnetic_order": "none"}, "notes_on_the_results": {"notes": ["Without the coupling, neither edge is a threefold level that lies clear of the other bands, so no split-off energy is given.", "Spins at the valence edge: the band's two branches lie within 1 meV of each other. Near Γ they part by 2αk, with a linear coefficient α of 0.06 eV Å along [0 0 1] and next to nothing across it. The spins keep mostly to one axis, along [0 0 1]. Their component along it makes up 100% of their squared length, with each direction of k weighted by its splitting squared. Rashba's pattern makes up 0% of the spins' squared length, with the same weights.", "Spins at the conduction edge: the band's two branches lie 27 meV apart. The edge is a valley away from the k-points at which time reversal makes them meet, so it has no linear coefficient. Of such points the band comes nearest to the edge at the zone-boundary point k = (0, 0, 1.5), 0.4 meV higher, near which its branches part by 2αk, with α of 0.06 eV Å across [0 0 1] and next to nothing along it."]}, "run_times": {"this_property": ["r²SCAN+SOC single point with band energies (34 atoms, 25 k-points, with a search for the band edges over many further k-points): 94 s on 16 vCPUs (AMD EPYC)."]}}